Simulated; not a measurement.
{"formula": "Na2CuH3", "space_group": "Cmce", "property": "point defect", "of": {"defect": "Sm on Na's site", "site": ["Na", "8f", 0, 0.0472, 0.1527]}, "method": {"name": "HSE06 supercell at one k-point, with the atoms held where r²SCAN left them after a search in PBEsol, and corrected for its size, with the 4f electrons of Sm held in the core, as many as Sm³⁺ has", "program": "VASP 6.6.1, with our DFT code for the band gap and the permittivities, and pydefect 0.10.1 for the correction", "known_error": "This sort of defect wasn't checked systematically, but donors' levels deeper than 0.1 eV were 0.3 eV from measured ones on average, and anion vacancies' 0.5 eV; any level at which the 4f shell of Sm gains or loses an electron is missing, and so is any charge that needs one."}, "notes": ["Each charge's spin was chosen at a k-point that splits degenerate levels, and in PBEsol unless another came close there, so a higher one may be the true one. Only the nearest neighbours are listed, so longer bonds may be left out.", "The remaining notes are on the crystal's structure and ground state.", "The gap in r²SCAN is typically 20 to 30% too narrow, by our tests."], "caution": "Some of these results are doubtful; see the notes after them.", "values": {"host_band_gap_eV": 3.65, "stable_charges": [2, 1, 0, -1, -2], "transition_levels": [{"charges": "+2/+1", "above_valence_band_eV": 1.8, "below_conduction_band_eV": 1.85}, {"charges": "+1/0", "above_valence_band_eV": 2.64, "below_conduction_band_eV": 1.01}, {"charges": "0/-1", "above_valence_band_eV": 3.14, "below_conduction_band_eV": 0.51}, {"charges": "-1/-2", "above_valence_band_eV": 3.6, "below_conduction_band_eV": 0.05}]}, "structure": {"cell": {"a": 5.058, "b": 9.865, "c": 11.423}, "sites": [["Na", "8f", 0, 0.0472, 0.1527], ["Na", "8f", 0, 0.1508, 0.5708], ["Cu", "8f", 0, 0.2462, 0.3298], ["H", "8e", 0.25, 0.303, 0.25], ["H", "8f", 0, 0.0868, 0.366], ["H", "8f", 0, 0.1553, 0.9456]], "relaxed_in": "r²SCAN", "starting_structure": "a guess, made by putting other elements into another crystal's structure, and relaxing or resizing it with learned potentials"}, "ground_state": {"method": "r²SCAN", "program": "our DFT code", "energy_above_hull_meV_per_atom": 0, "magnetic_order": "none"}, "notes_on_the_results": {"notes": ["Charges from +2 to −2 were calculated, in a supercell of 96 atoms whose images lie 10.1 Å apart. There, at one mean-value k-point, away from Γ, VASP relaxed 22 defect structures with PBEsol, and then, with r²SCAN, the best at each charge that the defect held. A relaxation stops, often at its first step in the second functional, once it is predicted to gain under 4 meV more in the first or 8 meV in the second, and that gain is counted. One that runs out of steps may have up to 50 meV left. The size correction (after Kumagai and Oba) uses a static permittivity of 9.9 to 12.4 by axis. Of two sites it is on the one that is lowest at a charge of +2, by 0.17 eV in PBEsol. Its other charges were started only there, and on another site its levels may differ.", "VASP then ran HSE06 on five of the defect's structures and on the perfect cell, with the atoms held. Those are the states that were stable in r²SCAN or might become so, and the hybrid hasn't tested any other charge. The valence-band top is the perfect cell's highest level, moved by r²SCAN's step from its k-point to the true top, and the gap of 3.6 eV is HSE06's by our DFT code.", "As the Fermi level rises through the gap, the defect's charge goes from +2 to +1, then 0, then −1, then −2. (+2/+1) lies 1.80 eV above the valence-band top and 1.85 eV below the conduction-band bottom. (+1/0) lies 2.64 eV above the valence-band top and 1.01 eV below the conduction-band bottom. (0/−1) lies 3.14 eV above the valence-band top and 0.51 eV below the conduction-band bottom. (−1/−2) lies 3.60 eV above the valence-band top and 0.05 eV below the conduction-band bottom.", "Counting from the valence-band top, the study from r²SCAN's energies, in the same gap, has (+2/+1) at 1.79 eV; (+1/0) at 2.58 eV; (0/−1) at 3.17 eV; (−1/−2) at 3.64 eV.", "At a charge of +2, it has 9 H at 2.30 to 2.56 Å, where Na had 5 H at 2.29 to 2.60 Å. At a charge of +1, with one unpaired electron and 70% of the atoms' spin on one Sm, it has 8 H at 2.35 to 2.62 Å, where Na had 5 H at 2.29 to 2.60 Å. At a charge of 0, with two unpaired electrons and 66% of the atoms' spin on one Sm, it has 7 H at 2.33 to 2.63 Å, where Na had 5 H at 2.29 to 2.60 Å. At a charge of −1, with one unpaired electron and 64% of the atoms' spin on one Sm, it has 6 H at 2.28 to 2.52 Å and 1 Cu at 2.78 Å, where Na had 5 H at 2.29 to 2.60 Å (of which 1 H is now 2.81 Å away), and lies 0.4 Å off the site. At a charge of −2, it has 6 H at 2.29 to 2.52 Å and 1 Cu at 2.76 Å, where Na had 5 H at 2.29 to 2.60 Å (of which 1 H is now 2.88 Å away), and lies 0.4 Å off the site, and 2 H atoms have moved 0.7 to 0.8 Å away from the defect's site.", "The 4f electrons of Sm are held in the core, so any band edge, level or trapping that they would bring is left out. That near the conduction-band bottom, and at so high a charge, (−1/−2) may not lie in the gap at all, given the error of the correction for the cell's size.", "In r²SCAN another spin lay about as low at a charge of 0. The hybrid wasn't run with that spin, so such a charge may be more stable than it seems here.", "HSE06 often makes so wide a gap too narrow, by a few tenths of an eV or, in the widest, by over 2 eV, so levels may lie further from one edge or both than is given, and one just inside the true gap may be missed.", "The remaining notes are on the crystal's structure and ground state.", "Learned potentials relaxed some other structures of this formula and put them higher, and DFT didn't calculate them, so one may still be lower."]}, "run_times": {"this_property": ["Our DFT code, r²SCAN single point (24 atoms, 30 k-points): 9 s on 4 vCPUs (Intel Xeon).", "Our DFT code, HSE06 single point with band energies (24 atoms, 30 k-points, bands at 2 k-points): 54 s on 16 vCPUs (AMD EPYC).", "Our DFT code, r²SCAN single point with band energies (24 atoms, 108 k-points, bands at 4 k-points): 18 s on 4 vCPUs (Intel Xeon).", "Our DFT code, r²SCAN DFPT Γ-point phonons, permittivity and Born charges with their ground state (24 atoms, 81 k-points, further k-points of its own for the field's response): 84 s on 16 vCPUs (Intel Xeon).", "pydefect, finite-size charge corrections, 25 runs: 2 to 3 s each on 4 vCPUs (AMD EPYC), summing to 59 s.", "Its runs, timed or not, include those on the perfect crystal, and the semilocal search for the defect's structures."]}}